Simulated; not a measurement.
{"fragment": "CH3NC(CH3)NCO", "formula": "C4H6N2O", "face": "Cu(111)", "about": "Part of a network of reactions for the thermal atomic layer deposition of Cu on itself. The slab was cut from the crystal at rev-vdW-DF2's lattice (a = 3.608 Å), and is 6.2 Å thick, with its lowest 50% of atoms held. In rev-vdW-DF2's tests of this slab with Cl, CO and an adatom, a finer k-mesh than the energies' moved an energy of adsorption by up to 0.02 eV (1.4%), a wider cell (where the site was the same) by 0.03 eV (2.2%), and more held layers by 0.04 eV (3.0%), where the percentages are of those energies' mean size.", "method": "Plane-wave PAW DFT. rev-vdW-DF2 made the structures and vibrations, from starts that learned potentials proposed, and r²SCAN+rVV10, optB88-vdW and RPBE are single points on those structures. optB88-vdW is close kin to rev-vdW-DF2, so their agreement shows little, and RPBE has no dispersion, so it binds large fragments too weakly. A star marks what is adsorbed. Each fragment is alone in its cell on a clean face, where a film that grows is crowded and rough. Energies are electronic, with no zero-point energy unless they say so. The slab is Cu64, with its lowest 32 atoms held, in a cell of 0.90 nm² by 25 Å, with a dipole correction. Its k-mesh is 2×2 shifted for structures and 4×4 shifted for energies, which are extrapolated from a Gaussian smearing of 0.2 eV. Each energy had a search for lower electronic states. rev-vdW-DF2's also tested for a magnet, and the other methods have spin only where it found one. Free molecules and solids were relaxed in rev-vdW-DF2 too, in cells and meshes of their own, and each method has one cutoff for them and the slab. Atoms count as bonded within 1.22 times the sum of their covalent radii plus 0.1 Å, and hollows of different stacking aren't told apart. Wavenumbers are with the slab held still, so by the reduced mass the stretch of a bond to one of its atoms is too low, by up to about half where that atom is much the lighter.", "search": "The learned potential PET-MAD relaxed 112 starts, which were made by docking it at random sites. It then tried 96 changes to the lowest. Another learned potential relaxed 144 more starts. DFT relaxed 5 of the proposed structures.", "known_errors": ["Against 9 binding energies of H, O and small molecules on Ru, Rh and Ir, derived from measurements, the mean absolute error was 0.33 eV (29% of the mean size) in rev-vdW-DF2, 0.49 (43%) in r²SCAN+rVV10, 0.33 (29%) in optB88-vdW and 0.29 (25%) in RPBE. In rev-vdW-DF2, all of them were too strong. RPBE's error is mostly that of NH₃ and two alkanes, which it binds too weakly or not at all. In rev-vdW-DF2, 7 differences between them of over 0.2 eV (0.61 on average) were 25% off, and 100% had the right sign. So rev-vdW-DF2 missed our pass mark (0.2 eV and 25%, with differences under 50% off and 85% right in sign). Trends between faces are barely tested. No measured case had a halogen, a precursor or a large ligand, or was on Mo or a compound.", "A random 75 early fragments were searched again, about three times as hard and from another seed. In rev-vdW-DF2 that found a state over 0.1 eV lower (3% of a mean formation energy) in 6 of them, by at most 0.8 eV. The larger ones among them had had about 50 to 65 starts on PET-MAD, where later ones have 112."], "adsorption_energy_eV": {"reaction": "CH3NC(CH3)NCO(g) → CH3NC(CH3)NCO*", "rev-vdW-DF2": -1.22, "r²SCAN+rVV10": -1.67, "optB88-vdW": -1.26, "RPBE": 0.22, "range": "1.89 eV, 173% of their mean size (0.45 eV without RPBE)", "signs": "differ, but only by RPBE's"}, "formation_energy_eV": {"reaction": "4 CH4(g) + 2 NH3(g) + H2O(g) → CH3NC(CH3)NCO* + 9 H2(g)", "rev-vdW-DF2": 5.34, "r²SCAN+rVV10": 5.79, "optB88-vdW": 5.15, "RPBE": 7.43, "range": "2.28 eV, 38% of their mean size (0.64 eV without RPBE)", "signs": "agree"}, "desorption": {"about": "Whole, by detailed balance with an ideal gas, assuming that every collision sticks with no barrier, on 15 sites a nm². It may react sooner. The adsorbate's atoms vibrate harmonically on a rigid slab, with imaginary modes and those under 50 cm⁻¹ raised to that, which understates the entropy of what is loosely bound.", "°C": [200, 300, 400], "rev-vdW-DF2_zero_point_change_on_adsorbing_eV": 0.01, "free_energy_of_adsorption_at_10_Pa_eV": {"rev-vdW-DF2": [0.18, 0.47, 0.75], "r²SCAN+rVV10": [-0.26, 0.03, 0.31], "optB88-vdW": [0.14, 0.43, 0.72]}, "log10_rate_constant_per_s": {"rev-vdW-DF2": [5.9, 8.0, 9.5], "r²SCAN+rVV10": [1.1, 4.1, 6.2], "optB88-vdW": [5.4, 7.7, 9.2], "range": [4.8, 3.9, 3.3]}, "unbound_at_this_structure_or_too_weakly_bound_for_a_rate_in": ["RPBE"]}, "in_rev-vdW-DF2": {"bonded": "N to 1 Cu; N to 2 Cu; C to 1 Cu", "bonds_to_the_slab_Å": {"N5–Cu(s)": [2.02], "N11–Cu(s)": [2.08, 2.09], "C12–Cu(s)": [1.98]}, "own_bonds_Å": {"C1–N5": 1.46, "N5–C6": 1.3, "C6–C7": 1.5, "C6–N11": 1.39, "N11–C12": 1.4, "C12–O13": 1.21}, "bader_charge_e": -0.66, "bader_charges_e": {"C1": 0.33, "N5": -1.13, "C6": 0.98, "C7": 0.03, "N11": -1.12, "C12": 1.16, "O13": -1.1}, "work_function_eV": {"clean": 5.02, "with_it": 4.26}, "d_band_centre_of_the_bonded_atoms_when_clean_eV": -2.44, "largest_move_of_a_slab_atom_Å": 0.18, "wavenumbers_cm-1": "38 50 61 113 123 140 167 191 231 255 283 359 407 463 551 565 730 823 925 1005 1008 1073 1110 1131 1257 1356 1381 1404 1414 1438 1444 1557 1649 2915 2970 2979 2995 3021 3065", "poses_and_their_eV_above_it_on_the_structures_mesh": [["N to 1 Cu; N to 2 Cu; C to 1 Cu", 0.0], ["N to 1 Cu; N to 2 Cu; C to 1 Cu", 0.02], ["N to 1 Cu (×2); C to 1 Cu", 0.22], ["N to 1 Cu", 0.45]], "structure_Å": "C1 0.00 0.00 3.04; H2 0.41 -0.89 3.55; H3 -0.35 0.72 3.81; H4 -0.87 -0.32 2.45; N5 0.98 0.60 2.14; C6 2.05 1.17 2.61; C7 2.41 1.26 4.06; H8 1.72 0.69 4.68; H9 3.43 0.89 4.21; H10 2.42 2.31 4.38; N11 2.90 1.71 1.64; C12 4.07 2.43 1.88; O13 4.53 2.77 2.95; Cu(s) 0.76 0.48 0.14; Cu(s) 3.38 0.50 0.01; Cu(s) 2.09 2.75 0.02; Cu(s) 4.77 2.80 0.06"}, "run_times": ["a search for a fragment's poses with the learned potential PET-MAD (77 atoms): 1,202 s on 16 vCPUs (Intel Xeon).", "relaxations with a learned potential, and not DFT (77 atoms): 60 s on one shared H100.", "rev-vdW-DF2 relaxation of a slab, 6 runs (64 to 77 atoms): 33 to 501 s each on 16 vCPUs (AMD EPYC, Intel Xeon).", "rev-vdW-DF2 single point on a slab, with a search for lower electronic states, 3 runs (64 to 77 atoms): 22 to 543 s each on 16 vCPUs (AMD EPYC, Intel Xeon).", "r²SCAN+rVV10 single point on a slab, with a search for lower electronic states, 2 runs (64 to 77 atoms): 210 to 496 s each on 16 vCPUs (AMD EPYC, Intel Xeon).", "optB88-vdW single point on a slab, with a search for lower electronic states, 2 runs (64 to 77 atoms): 73 to 97 s each on 16 vCPUs (AMD EPYC, Intel Xeon).", "RPBE single point on a slab, with a search for lower electronic states, 2 runs (64 to 77 atoms): 50 to 139 s each on 16 vCPUs (AMD EPYC, Intel Xeon).", "rev-vdW-DF2 force constants of an adsorbate by finite differences in the DFT code, 3 runs (77 atoms): 304 to 1,291 s each on 16 vCPUs (AMD EPYC, Intel Xeon)."]}